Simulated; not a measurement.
{"formula": "Cs3ZnH5", "space_group": "I4/mcm", "property": "electronic permittivity and Born charges", "method": {"name": "HSE06 perturbation theory, with the ions held, on the structure from r²SCAN", "program": "dft", "known_error": "In our tests of HSE06 on 19 crystals without moments, the electronic permittivity was typically 2% from the measured one, and at worst 35% too low."}, "notes": ["The indices and the reflectance, at normal incidence, hold well below the gap and above the vibrations, and the polarisability is by Clausius and Mossotti's relation. A single permittivity is a mean over directions, and the single index and the reflectance follow from the mean electronic permittivity. The principal indices are listed lowest first, and the birefringence is their spread.", "Tensors have x along a and y in the plane of a and b, and a Born tensor is that of the atom at its site's listed position, with a row for each direction of the field. An element's sites are numbered in the structure's order.", "The structure's stability wasn't tested in HSE06.", "The remaining notes are on the crystal's structure and ground state.", "The gap in r²SCAN is typically 20 to 30% too narrow, by our tests."], "structure": {"cell": {"a": 8.246, "c": 12.206}, "sites": [["Cs", "4a", 0, 0, 0.25], ["Cs", "8h", 0.1781, 0.6781, 0], ["Zn", "4b", 0, 0.5, 0.25], ["H", "4c", 0, 0, 0], ["H", "16l", 0.1149, 0.6149, 0.3297]], "relaxed_in": "r²SCAN", "starting_structure": "a calculated one from the Materials Project"}, "values": {"electronic_permittivity": 3.04, "refractive_index": 1.74, "principal_refractive_indices": [1.736, 1.736, 1.761], "birefringence": 0.025, "reflectance_below_the_gap": 0.074, "electronic_polarisability_Å3_per_formula_unit": 20.1, "electronic_permittivity_tensor": [[3.01, 0, 0], [0, 3.01, 0], [0, 0, 3.1]], "born_charges_e": [{"site": "Cs1", "mean": 1.21, "tensor": [[1.23, 0, 0], [0, 1.23, 0], [0, 0, 1.16]]}, {"site": "Cs2", "mean": 1.17, "tensor": [[1.13, 0.04, 0], [0.04, 1.13, 0], [0, 0, 1.23]]}, {"site": "Zn", "mean": 0.9, "tensor": [[0.84, 0, 0], [0, 0.84, 0], [0, 0, 1.02]]}, {"site": "H1", "mean": -1.1, "tensor": [[-1.09, 0.06, 0], [-0.06, -1.09, 0], [0, 0, -1.12]]}, {"site": "H2", "mean": -0.83, "tensor": [[-0.81, -0.14, -0.16], [-0.14, -0.81, -0.16], [-0.17, -0.17, -0.88]]}]}, "ground_state": {"method": "r²SCAN", "program": "dft", "energy_above_hull_meV_per_atom": 0, "magnetic_order": "none"}, "run_times": {"this_property": ["HSE06 single point (18 atoms, 2×2×2 k-mesh): 7 s on 16 vCPUs (Intel Xeon).", "HSE06 DFPT permittivity and Born charges with their ground state (18 atoms, 2×2×2 k-mesh, further k-points of its own for the field's response): 51 s on 16 vCPUs (AMD EPYC).", "Together these used 15 vCPU-minutes."]}}